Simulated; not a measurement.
{"formula": "K2SnSi3O9", "space_group": "R3", "property": "elastic stiffness", "method": {"name": "r²SCAN, from the stresses under strains of about 1% with the atoms relaxed, at 0 K", "program": "dft", "known_error": "In our tests of r²SCAN on semiconductors and insulators without moments, the bulk modulus was typically 6% from the measured one (167 crystals), and the shear modulus 4%, mostly too high (57)."}, "notes": ["The constants are the independent ones, in Voigt's notation, with x along a and y in the plane of a and b.", "The first three moduli are a polycrystal's, as Hill's means of Reuss's and Voigt's bounds, and they give the sound speeds and the Debye temperature. The hydrostatic bulk modulus is a single crystal's, in the limit of zero pressure. The minimum conductivity is Cahill's estimate of what vibrations alone would carry in the same solid fully disordered, at high temperature, and isn't the crystal's.", "An elastically stable crystal can still have unstable vibrations.", "The values leave out spin–orbit coupling.", "The remaining notes are on the crystal's structure and ground state.", "The gap in r²SCAN is typically 20 to 30% too narrow, by our tests."], "values": {"bulk_modulus_GPa": 49.4, "shear_modulus_GPa": 43.6, "young_modulus_GPa": 101, "poisson_ratio": 0.16, "elastically_stable": true, "elastic_constants_GPa": {"C11": 113, "C12": 25.6, "C13": 19.3, "C33": 93.4, "C44": 45.8, "C14": -6.2, "C15": -3.6}, "density_g_per_cm3": 3.19, "hydrostatic_bulk_modulus_GPa": 49.1, "bulk_modulus_bounds_GPa": [49.1, 49.8], "shear_modulus_bounds_GPa": [43.0, 44.1], "universal_anisotropy_index": 0.14, "bulk_over_shear_modulus": 1.14, "young_moduli_along_x_y_z_GPa": [103, 103, 88.0], "linear_compressibilities_along_x_y_z_per_TPa": [6.07, 6.07, 8.2], "longitudinal_sound_speed_km_per_s": 5.8, "transverse_sound_speed_km_per_s": 3.69, "mean_sound_speed_km_per_s": 4.06, "debye_temperature_K": 493, "minimum_lattice_thermal_conductivity_W_per_m_K": 1.2}, "structure": {"cell": {"a": 10.186, "c": 14.773}, "sites": [["K", "3a", 0, 0, 0], ["K", "9b", 0.0055, 0.7777, 0.4995], ["Sn", "3a", 0, 0, 0.2722], ["Sn", "3a", 0, 0, 0.7532], ["Si", "9b", 0.0675, 0.3431, 0.3277], ["Si", "9b", 0.1244, 0.3487, 0.8267], ["O", "9b", 0.0257, 0.3462, 0.2206], ["O", "9b", 0.0385, 0.1775, 0.355], ["O", "9b", 0.0721, 0.8855, 0.8359], ["O", "9b", 0.0919, 0.3796, 0.7219], ["O", "9b", 0.1821, 0.1365, 0.1904], ["O", "9b", 0.1904, 0.097, 0.6736]], "relaxed_in": "r²SCAN", "starting_structure": "a calculated one from the Open Quantum Materials Database"}, "ground_state": {"method": "r²SCAN", "program": "dft", "energy_above_hull_meV_per_atom": 0, "magnetic_order": "none"}, "run_times": {"this_property": ["r²SCAN relaxation in a fixed cell for the elastic constants, 5 runs (30 atoms, 50 k-points): from 20 s (4 steps) to 53 s (5 steps) on 16 vCPUs (AMD EPYC), summing to 3.6 min."]}}